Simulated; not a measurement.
{"formula": "CrSiTe4", "space_group": "C2/m", "property": "altermagnetism and spin splitting", "method": {"name": "r²SCAN+rVV10", "program": "dft", "known_error": "Its classing of a given order agreed with a second analysis for all 137 antiferromagnets in our tests, so it is as sure as the calculated order and structure."}, "notes": ["These values belong to the calculated collinear order, which may well not be the real one, and another order would have others.", "The values leave out spin–orbit coupling.", "The remaining notes are on the crystal's structure and ground state.", "r²SCAN+rVV10 can give a metal moments that are too large, or that the real one lacks, and can choose the wrong order."], "caution": "The crystal's structure or ground state is in some doubt; see the notes after the results.", "values": {"is_altermagnet": false, "largest_spin_moment_within_a_sphere_μB": 2.89}, "structure": {"cell": {"a": 13.655, "b": 3.691, "c": 6.945, "beta": 114.8}, "sites": [["Cr", "2a", 0, 0, 0], ["Si", "2d", 0, 0.5, 0.5], ["Te", "4i", 0.1244, 0, 0.7854], ["Te", "4i", 0.3761, 0, 0.7158]], "relaxed_in": "r²SCAN+rVV10", "starting_structure": "a calculated one from the Alexandria database"}, "ground_state": {"method": "r²SCAN+rVV10", "program": "dft", "energy_above_hull_meV_per_atom": 93, "magnetic_order": "antiferromagnetic"}, "notes_on_the_results": {"notes": ["In the calculated order, spins are opposed in all of the Cr–Cr pairs at 3.69 Å. The real crystal's pattern can be another.", "It isn't an altermagnet, since a translation takes one spin's atoms to the other's, which makes the two spins' bands the same at every k-point. None of the orders that were searched is one.", "The remaining notes are on the crystal's structure and ground state.", "A non-collinear magnetic order, of which none was calculated, is likely to be lower."]}}